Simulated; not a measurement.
{"formula": "Cu5Au6Ge", "space_group": "Cmmm", "property": "Mössbauer parameters", "of": {"nucleus": "197Au"}, "method": {"name": "r²SCAN", "program": "dft", "known_error": "Those of linear gold(I) were 11 to 38% too small, and those of square-planar gold(III) up to 1.9 mm/s off, most of all where the measured one is near zero."}, "notes": ["Spin–orbit coupling is left out, which can move the gradients at and beside Au. In our tests it moved some heavy elements' by next to nothing, and Bi's in Bi₂Se₃ by over half.", "Where the asymmetry is near 1, the signs and Vzz's axis say little."], "structure": {"cell": {"a": 4.167, "b": 12.524, "c": 6.896}, "sites": [["Cu", "2a", 0, 0, 0], ["Cu", "4i", 0, 0.3332, 0], ["Cu", "4j", 0, 0.3287, 0.5], ["Au", "4l", 0, 0.5, 0.2429], ["Au", "8n", 0, 0.1685, 0.2449], ["Ge", "2d", 0, 0, 0.5]], "relaxed_in": "r²SCAN", "starting_structure": "a calculated one from the Alexandria database"}, "values": {"sites": {"Au1": {"isomer_shift_mm_per_s": null, "quadrupole_splitting_mm_per_s": 0.73, "Vzz_1e21_V_per_m2": 6.0, "asymmetry": 0.98}, "Au2": {"isomer_shift_mm_per_s": null, "quadrupole_splitting_mm_per_s": 0.7, "Vzz_1e21_V_per_m2": 6.42, "asymmetry": 0.43, "Vzz_axis": "at 32° to its shortest bond (to Cu)"}}}, "ground_state": {"method": "r²SCAN", "program": "dft", "energy_above_hull_meV_per_atom": 56, "magnetic_order": "none"}, "notes_on_the_results": {"notes": ["The parameters are for atoms at rest. Velocities are for the γ ray of 77.3 keV. The splitting has the sign of eQVzz, for the ground level's tabulated quadrupole moment Q of +547 mb (Stone, IAEA, INDC(NDS)-0833, 2021). A site's number counts its element's sites in the structure's order.", "At Au1 the isomer shift comes out as +1.62 mm/s.", "At Au1 the asymmetry is so near 1 that the quadrupole splitting and Vzz have no sign.", "At Au2 the isomer shift comes out as +1.43 mm/s.", "By Löwdin's projections in the DFT code, Au1's d orbitals hold 9.72 electrons, and dxy + dx²−y² − (dxz + dyz)/2 − dz² is +0.01, with z along the axis of Vzz; Au2's d orbitals hold 9.74 electrons, and dxy + dx²−y² − (dxz + dyz)/2 − dz² is +0.02, with z along the axis of Vzz. These counts move charge from anions to cations, so they compare only between sites with like neighbours, and to about 0.03 electron. A positive imbalance makes Vzz more positive, but uneven p orbitals, which aren't counted, often outweigh it.", "The isomer shift is against a source in Pt, from the density at the nucleus by a straight line that is fitted to the measured shifts of 12 sites. It misses those by nearly a fifth of their range, so the shift isn't given as a value.", "The remaining notes are on the crystal's structure and ground state.", "The crystal's relaxation began in space group P2/m with 12 atoms in the primitive cell, and ended within 0.03 Å of the higher symmetry of space group Cmmm."]}, "run_times": {"this_property": ["r²SCAN single point with electric field gradients (12 atoms, 1,050 k-points): 69 s on 16 vCPUs (Intel Xeon).", "r²SCAN single point with electric field gradients on a coarser k-mesh as a check (12 atoms, 480 k-points): 62 s on 4 vCPUs (Intel Xeon).", "r²SCAN single point (12 atoms, 480 k-points): 48 s on 16 vCPUs (Intel Xeon).", "Together these used 35 vCPU-minutes."]}}